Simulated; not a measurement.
{"formula": "TaIrCuAl", "space_group": "F-43m", "property": "orbital make-up of the electronic states", "method": {"name": "r²SCAN, with Löwdin's projections of the states", "program": "our DFT code", "known_error": "In our tests on 61 crystals, our DFT code and VASP agreed within 0.05 eV on a centre and 1 point on a share nine times in ten, but another choice of orbitals often changes a share by 10 to 60% of itself, and typically moves a centre by 0.1 eV, or by 0.3 for an early metal's d and 0.7 for a metal's p."}, "notes": ["Our DFT code projects the states on free atoms' orbitals, made orthogonal by Löwdin's method, and our own script averages over energy, so counts and shares are approximate.", "A shell's centre is the mean energy of the middle 80% of its filled states, over all its element's atoms, and its marks are the means around their 10% and 90% points. Its count includes its share of the bonds, so a formally empty shell has one too.", "Energies are from the valence-band top, and states are counted down to −12 eV, or −17 for Ta 5d and Al 3p. A shell may have gaps between its marks, so its centre is a mean and needn't be a level. Weight in a distant band can pull a mark far out, and the centre too.", "The shares of the highest filled and the lowest empty state are means over any states that are degenerate with them. Those within 0.3 eV can differ, since a flatter band nearby can outweigh that state.", "The rest of the states lies in shells that aren't named, such as most elements' outer s, or in no orbital, as between the atoms. Most metals' empty p shells aren't projected on, so their neighbours' counts and shares take in part of that weight.", "These states are calculated without spin–orbit coupling, which would split Ir 5d and Ta 5d.", "The remaining notes are on the crystal's structure and ground state.", "In an intermetallic compound, boride, carbide or silicide of a transition metal, the gap in r²SCAN can be too wide as well as too narrow."], "structure": {"cell": {"a": 6.153}, "sites": [["Ta", "4a", 0, 0, 0], ["Ir", "4c", 0.25, 0.25, 0.25], ["Cu", "4d", 0.75, 0.75, 0.75], ["Al", "4b", 0.5, 0.5, 0.5]], "relaxed_in": "r²SCAN", "starting_structure": "a calculated one from the Open Quantum Materials Database"}, "values": {"filled_shells": {"Ta 5d": {"electrons_per_atom": 4.1, "centre_eV": -3.18, "lower_mark_eV": -6.2, "upper_mark_eV": -0.4}, "Ir 5d": {"electrons_per_atom": 8.0, "centre_eV": -3.71, "lower_mark_eV": -5.6, "upper_mark_eV": -1.7}, "Cu 3d": {"electrons_per_atom": 9.7, "centre_eV": -3.36, "lower_mark_eV": -4.6, "upper_mark_eV": -1.9}, "Al 3p": {"electrons_per_atom": 2.6, "centre_eV": -3.96, "lower_mark_eV": -7.1, "upper_mark_eV": -0.6}}, "shares_within_0.3_eV_of_the_valence_band_top_percent": {"Ta 5d": 47, "Cu 3d": 17, "Ir 5d": 17, "Al 3p": 14, "the rest": 6}, "shares_within_0.3_eV_of_the_conduction_band_bottom_percent": {"Ta 5d": 60, "Ir 5d": 26, "Al 3p": 5, "the rest": 9}, "shares_of_the_highest_filled_state_percent": {"Ta 5d": 42, "Ir 5d": 28, "Al 3p": 14, "Cu 3d": 11, "the rest": 5}, "shares_of_the_lowest_empty_state_percent": {"Ta 5d": 97, "the rest": 3}}, "ground_state": {"method": "r²SCAN", "program": "our DFT code", "energy_above_hull_meV_per_atom": 45, "magnetic_order": "none"}, "run_times": {"this_property": ["Our DFT code, r²SCAN single point with density of states (4 atoms, 8×8×8 k-mesh, 16×16×16 k-mesh for the density of states): 12 s on 4 vCPUs (AMD EPYC)."]}}